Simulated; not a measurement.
{"material": "amorphous GaScO₃ on InAs", "family": "amorphous insulators on silicon, germanium and other cubic channels", "design": {"channel": "InAs", "host": "Sc", "guest": "Ga", "share": 0.5, "nitrogen": 0}, "what": "one cell of amorphous GaScO₃", "formula": "Ga23Sc23O69", "method": "Quenched from the melt with the learned potential PET-MAD, which also gave the vibrations, and relaxed with its cell in r²SCAN (our DFT code). The gap with vibrations is from one snapshot, so its difference from the gap at rest is noisy. A gap is at Γ. It passes over one filled level for every 20 anions, and up to as many empty ones that are spread over fewer than ten atoms. The optical permittivity is from r²SCAN in VASP.", "check_against_measurements": {"summary": "This method failed its check, against internal photoemission from one group on 12 channels and photoemission from seven groups on silicon. Between channels, a change in the insulator's conduction edge over the channel's valence edge was 0.68 eV off (root mean square), where 0.5 was allowed and predicting no change gives 0.70. A change of insulator was 0.69 eV off for electrons, against 0.64, and 0.87 for holes, against 0.92. Without silica, both were about twice as far off as predicting no change. Against internal photoemission, the conduction edges of insulators other than silica lay 0.5 eV too low on silicon, on average, and 0.5 eV too high on germanium. Barriers for holes were 0.7 eV too high on average, and Al₂O₃'s and HfO₂'s on silicon 0.9 to 2.3 eV too high. Nine of the alloy channels weren't compared, SiGe among them. The channel's gap, which the barrier for electrons subtracts, is unchecked, as are the density, the permittivity and the bonds.", "properties": {}}, "caveats": ["By our own rule, a cell is partly crystallised if its cations' strongest Bragg peak is over half a perfect crystal's. Glassy ones have 0.15 to 0.4 of it, and some lie between.", "The hybrid's gaps of these glasses can miss those of real films by about 2 eV either way. Silica's is 9.9 eV against a measured 8.9 (Afanas'ev and Stesmans, 2000)."], "quench_ps": 15.0, "partly_crystallised": false, "density_g_cm3": 4.379, "optical_permittivity_zz": 3.775, "gap_ev": {"r2scan": 3.788, "hse06": 4.885, "dielectric_dependent_pbe0": 5.772, "dielectric_dependent_pbe0_with_vibrations": 5.468}, "cations": {"Ga": {"anions_around": 4.435, "median_bond_angstrom": 1.868}, "Sc": {"anions_around": 5.913, "median_bond_angstrom": 2.113}}, "largest_force_left_ev_angstrom": 0.056, "structure_from_learned_potential": {"lattice_angstrom": [[11.26, 0.0, 0.0], [0.0, 11.26, 0.0], [0.0, 0.0, 11.26]], "sites_fractional": [["O", 0.7372, 0.2548, 0.6794], ["Sc", 0.5272, 0.9007, 0.9266], ["Sc", 0.7512, 0.3491, 0.0813], ["O", 0.1399, 0.1921, 0.056], ["O", 0.0571, 0.5662, 0.584], ["O", 0.3996, 0.8217, 0.8353], ["O", 0.7557, 0.2085, 0.1944], ["Ga", 0.7377, 0.8459, 0.3525], ["O", 0.3105, 0.223, 0.8548], ["O", 0.1569, 0.4059, 0.2515], ["O", 0.6827, 0.9642, 0.0108], ["O", 0.884, 0.9471, 0.4104], ["O", 0.577, 0.6093, 0.7633], ["O", 0.2767, 0.6614, 0.4524], ["O", 0.5169, 0.0727, 0.2073], ["Sc", 0.73, 0.3327, 0.3445], ["Sc", 0.3786, 0.3752, 0.7621], ["O", 0.2354, 0.9772, 0.7426], ["O", 0.1906, 0.4088, 0.7549], ["Sc", 0.1461, 0.2698, 0.8836], ["Ga", 0.656, 0.0918, 0.123], ["Ga", 0.8407, 0.0986, 0.3299], ["Sc", 0.887, 0.6231, 0.2159], ["Sc", 0.6338, 0.2445, 0.8352], ["Ga", 0.3689, 0.6482, 0.0368], ["O", 0.6105, 0.2177, 0.0197], ["Ga", 0.0802, 0.4143, 0.6321], ["Ga", 0.7219, 0.6744, 0.7328], ["Ga", 0.2095, 0.3282, 0.123], ["O", 0.5873, 0.7823, 0.2902], ["O", 0.487, 0.7658, 0.0476], ["O", 0.7718, 0.6189, 0.8843], ["O", 0.9961, 0.6488, 0.0671], ["O", 0.2205, 0.7008, 0.7411], ["O", 0.7622, 0.7739, 0.6069], ["Ga", 0.1078, 0.7726, 0.105], ["O", 0.1489, 0.9121, 0.017], ["O", 0.1277, 0.9875, 0.2572], ["O", 0.219, 0.6991, 0.9921], ["Sc", 0.0055, 0.3723, 0.3478], ["O", 0.9548, 0.2131, 0.3198], ["Ga", 0.5282, 0.9947, 0.3535], ["O", 0.0006, 0.5818, 0.8422], ["O", 0.3842, 0.5646, 0.8902], ["Ga", 0.6149, 0.8804, 0.6226], ["O", 0.0014, 0.0458, 0.6079], ["O", 0.1784, 0.4172, 0.9876], ["O", 0.374, 0.357, 0.4145], ["Sc", 0.898, 0.1568, 0.7066], ["Ga", 0.1001, 0.0424, 0.1066], ["Ga", 0.6109, 0.7161, 0.1438], ["Ga", 0.4949, 0.4984, 0.2321], ["O", 0.6402, 0.9304, 0.4584], ["O", 0.8021, 0.537, 0.6616], ["O", 0.7499, 0.9799, 0.2386], ["Sc", 0.8389, 0.8985, 0.0933], ["O", 0.9486, 0.3451, 0.7038], ["Ga", 0.1603, 0.0289, 0.6083], ["Sc", 0.6057, 0.1693, 0.561], ["O", 0.3908, 0.9053, 0.3564], ["O", 0.7978, 0.9941, 0.679], ["Sc", 0.5787, 0.5207, 0.9157], ["Sc", 0.9004, 0.6158, 0.5012], ["O", 0.4905, 0.768, 0.5863], ["O", 0.9648, 0.8289, 0.1961], ["Sc", 0.3897, 0.0918, 0.7352], ["Ga", 0.7719, 0.9522, 0.8416], ["O", 0.2647, 0.1579, 0.5989], ["O", 0.9966, 0.7816, 0.5309], ["O", 0.0218, 0.1513, 0.8378], ["O", 0.1793, 0.9221, 0.4821], ["O", 0.8177, 0.7036, 0.365], ["Sc", 0.2001, 0.5814, 0.3062], ["O", 0.9046, 0.3298, 0.984], ["Ga", 0.8941, 0.9106, 0.5741], ["O", 0.5393, 0.0242, 0.6584], ["Sc", 0.2311, 0.8465, 0.8594], ["O", 0.0144, 0.5741, 0.3436], ["O", 0.7425, 0.1775, 0.438], ["Sc", 0.0424, 0.8559, 0.3511], ["O", 0.2734, 0.1586, 0.3372], ["O", 0.8888, 0.8538, 0.9137], ["O", 0.3669, 0.276, 0.1195], ["Sc", 0.4159, 0.6711, 0.7247], ["O", 0.9367, 0.0552, 0.0785], ["Sc", 0.1739, 0.5569, 0.8781], ["O", 0.8561, 0.4241, 0.4578], ["O", 0.4929, 0.3601, 0.8974], ["Ga", 0.4775, 0.4538, 0.4982], ["O", 0.7678, 0.7304, 0.1146], ["Sc", 0.4436, 0.7388, 0.4182], ["O", 0.4928, 0.2465, 0.6972], ["O", 0.5848, 0.5527, 0.1007], ["O", 0.6223, 0.3726, 0.5055], ["O", 0.4045, 0.5007, 0.6354], ["O", 0.6478, 0.8478, 0.7985], ["Ga", 0.258, 0.9977, 0.3554], ["Ga", 0.4357, 0.219, 0.9828], ["Sc", 0.1577, 0.7093, 0.5754], ["Ga", 0.7661, 0.3924, 0.5927], ["O", 0.505, 0.5689, 0.3822], ["Ga", 0.9083, 0.6903, 0.9356], ["O", 0.8189, 0.4496, 0.2145], ["O", 0.1727, 0.7447, 0.252], ["Sc", 0.4399, 0.2294, 0.2843], ["O", 0.4679, 0.0703, 0.9049], ["O", 0.4949, 0.138, 0.4301], ["O", 0.5701, 0.3563, 0.2544], ["Sc", 0.8734, 0.455, 0.8313], ["Ga", 0.9181, 0.1682, 0.9654], ["O", 0.7106, 0.398, 0.8944], ["O", 0.117, 0.3383, 0.4929], ["Ga", 0.2559, 0.2563, 0.4683], ["O", 0.3524, 0.5662, 0.1803], ["O", 0.7885, 0.1218, 0.8661]]}, "structure_after_r2scan": {"lattice_angstrom": [[11.51, -0.007, 0.239], [-0.007, 10.955, -0.048], [0.239, -0.048, 11.257]], "sites_fractional": [["O", 0.7362, 0.2519, 0.6757], ["Sc", 0.5296, 0.9018, 0.9278], ["Sc", 0.7349, 0.3606, 0.0784], ["O", 0.1429, 0.1934, 0.0603], ["O", 0.0598, 0.5666, 0.5813], ["O", 0.3997, 0.8313, 0.8393], ["O", 0.7564, 0.2129, 0.1872], ["Ga", 0.7386, 0.8451, 0.3547], ["O", 0.3139, 0.2189, 0.8589], ["O", 0.1614, 0.4029, 0.2585], ["O", 0.6848, 0.9613, 0.0129], ["O", 0.882, 0.9489, 0.4121], ["O", 0.5777, 0.6109, 0.7593], ["O", 0.2742, 0.662, 0.4531], ["O", 0.5183, 0.065, 0.2021], ["Sc", 0.7272, 0.3394, 0.3386], ["Sc", 0.3783, 0.3755, 0.7634], ["O", 0.2344, 0.9773, 0.7424], ["O", 0.1892, 0.4075, 0.7581], ["Sc", 0.1508, 0.2652, 0.888], ["Ga", 0.657, 0.0955, 0.121], ["Ga", 0.8408, 0.0992, 0.325], ["Sc", 0.8884, 0.6209, 0.216], ["Sc", 0.6313, 0.2371, 0.8326], ["Ga", 0.3681, 0.6462, 0.0366], ["O", 0.6072, 0.2238, 0.0231], ["Ga", 0.0835, 0.4145, 0.6375], ["Ga", 0.7218, 0.6766, 0.7322], ["Ga", 0.2147, 0.3297, 0.1249], ["O", 0.5894, 0.7873, 0.2865], ["O", 0.4945, 0.7568, 0.0432], ["O", 0.7708, 0.6221, 0.8813], ["O", 0.9976, 0.6479, 0.0604], ["O", 0.2211, 0.7014, 0.7451], ["O", 0.7573, 0.7766, 0.6026], ["Ga", 0.1049, 0.7712, 0.1055], ["O", 0.1435, 0.9147, 0.0195], ["O", 0.127, 0.9883, 0.2625], ["O", 0.2229, 0.6985, 0.9959], ["Sc", 0.0119, 0.3638, 0.3577], ["O", 0.9602, 0.2067, 0.3104], ["Ga", 0.5295, 0.9833, 0.346], ["O", 0.9978, 0.5802, 0.8388], ["O", 0.3875, 0.5635, 0.889], ["Ga", 0.614, 0.8756, 0.6195], ["O", 0.0057, 0.0493, 0.6084], ["O", 0.1816, 0.4188, 0.991], ["O", 0.3756, 0.3575, 0.4153], ["Sc", 0.9011, 0.1599, 0.7121], ["Ga", 0.0934, 0.0461, 0.1151], ["Ga", 0.616, 0.7137, 0.1399], ["Ga", 0.4928, 0.4956, 0.2297], ["O", 0.6376, 0.932, 0.4577], ["O", 0.803, 0.5374, 0.6582], ["O", 0.7517, 0.9789, 0.2398], ["Sc", 0.8414, 0.9, 0.0944], ["O", 0.9492, 0.3454, 0.7022], ["Ga", 0.1613, 0.0308, 0.6116], ["Sc", 0.6056, 0.1657, 0.5541], ["O", 0.3889, 0.8999, 0.3534], ["O", 0.8048, 0.9969, 0.6859], ["Sc", 0.5764, 0.5222, 0.9111], ["Sc", 0.9041, 0.6127, 0.4994], ["O", 0.4875, 0.768, 0.5863], ["O", 0.9626, 0.8301, 0.198], ["Sc", 0.3918, 0.0893, 0.7335], ["Ga", 0.7721, 0.9521, 0.8461], ["O", 0.2682, 0.1592, 0.6028], ["O", 0.9944, 0.7818, 0.5324], ["O", 0.0201, 0.1566, 0.8437], ["O", 0.1795, 0.916, 0.4861], ["O", 0.8179, 0.7015, 0.3667], ["Sc", 0.1991, 0.5806, 0.3098], ["O", 0.894, 0.3418, 0.983], ["Ga", 0.895, 0.9144, 0.5744], ["O", 0.5444, 0.0231, 0.6602], ["Sc", 0.2317, 0.8495, 0.8635], ["O", 0.0118, 0.57, 0.3418], ["O", 0.7424, 0.1818, 0.4317], ["Sc", 0.0376, 0.8553, 0.3524], ["O", 0.2773, 0.1544, 0.34], ["O", 0.8893, 0.8566, 0.9124], ["O", 0.3682, 0.2772, 0.1226], ["Sc", 0.4164, 0.6718, 0.7283], ["O", 0.9365, 0.0602, 0.082], ["Sc", 0.1643, 0.5592, 0.8822], ["O", 0.8559, 0.4206, 0.4536], ["O", 0.4931, 0.3582, 0.8921], ["Ga", 0.478, 0.4528, 0.4975], ["O", 0.7719, 0.7259, 0.1124], ["Sc", 0.4389, 0.736, 0.4206], ["O", 0.4891, 0.2471, 0.6888], ["O", 0.5904, 0.5438, 0.0981], ["O", 0.622, 0.3769, 0.5035], ["O", 0.4034, 0.5036, 0.6352], ["O", 0.6494, 0.8474, 0.8008], ["Ga", 0.2564, 0.9902, 0.3549], ["Ga", 0.4385, 0.222, 0.984], ["Sc", 0.1574, 0.716, 0.5796], ["Ga", 0.7607, 0.3918, 0.5878], ["O", 0.5046, 0.5689, 0.3788], ["Ga", 0.905, 0.69, 0.9358], ["O", 0.8037, 0.4587, 0.2123], ["O", 0.1661, 0.7432, 0.251], ["Sc", 0.441, 0.2232, 0.2845], ["O", 0.4844, 0.0794, 0.8966], ["O", 0.4978, 0.1324, 0.4264], ["O", 0.5689, 0.3528, 0.2541], ["Sc", 0.8678, 0.4537, 0.8285], ["Ga", 0.9134, 0.1765, 0.9715], ["O", 0.705, 0.3971, 0.8883], ["O", 0.1182, 0.3312, 0.4977], ["Ga", 0.2594, 0.2557, 0.4713], ["O", 0.3541, 0.5652, 0.1819], ["O", 0.7894, 0.1273, 0.8725]]}, "run_times": ["r²SCAN and HSE06 on the channel's crystal in our DFT code (8 atoms): 52 s on 16 vCPUs (AMD EPYC).", "melt, quench and vibrations of the glass with PET-MAD, 6 runs (115 atoms): 1,742 to 2,979 s each on 4 vCPUs (AMD EPYC, Intel Xeon).", "r²SCAN relaxation of the glass in our DFT code, 6 runs (115 atoms): 110 to 466 s each on 16 vCPUs (AMD EPYC, Intel Xeon).", "levels of the glass in our DFT code, once with HSE06 and twice with dielectric-dependent PBE0, 6 runs (115 atoms): 327 to 579 s each on 16 vCPUs (AMD EPYC).", "melt and quench of the insulator on the channel with PET-MAD, 10 runs (270 atoms): 795 to 1,734 s each on 16 vCPUs (AMD EPYC, Intel Xeon).", "r²SCAN relaxation of the stack in our DFT code, 10 runs (270 atoms): 288 to 1,091 s each on 16 vCPUs (AMD EPYC, Intel Xeon)."]}